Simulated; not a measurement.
{"formula": "NbBr3F6", "space_group": "P-1", "property": "relaxed structure and formation energy", "method": {"name": "r²SCAN+rVV10", "program": "dft", "known_error": "On crystals of molecules or chains in our tests, it missed measured formation enthalpies by 0.07 eV per atom and volumes by 3% on average; but in 131 F-rich crystals, r²SCAN+rVV10, mostly without a U, made every volume smaller than the measured one, by 6% on average. Its competing phases and elements may have used any of our builds. Put on one zero, their energies agreed within 0.13 meV per atom in nine of ten, but about one magnetic run in fifty ended in another state."}, "notes": ["The hull is built from a list of measured and predicted phases of these elements, in the same method. Most of those were relaxed by a learned potential and then loosely by DFT, which in a few left the potential's cell as it was.", "In our tests the cohesive energies of 22 transition metals missed by 0.4 eV per atom on average, and a compound carries its elements' errors in proportion.", "The cohesive energy is relative to free atoms, and not to free molecules.", "A label such as Br1 counts that element's sites, in the structure's order.", "The formation energy is relative to bcc Nb, solid Br₂ and F₂ molecules.", "Our list of phases has no other structure of this formula, so none was compared."], "caution": "Some of these results are doubtful; see the notes after them.", "structure": {"cell": {"a": 5.392, "b": 7.736, "c": 10.036, "alpha": 82.18, "beta": 82.44, "gamma": 77.52}, "sites": [["Nb", "2i", 0.0616, 0.2295, 0.2003], ["Br", "2i", 0.3216, 0.1988, 0.7728], ["Br", "2i", 0.3478, 0.2288, 0.5391], ["Br", "2i", 0.4066, 0.631, 0.177], ["F", "2i", 0.034, -0.0006, 0.2854], ["F", "2i", 0.1226, 0.4607, 0.1182], ["F", "2i", 0.1444, 0.654, 0.6589], ["F", "2i", 0.2185, 0.7579, 0.8945], ["F", "2i", 0.2833, 0.1292, 0.0542], ["F", "2i", 0.3553, 0.2117, 0.2996]], "relaxed_in": "r²SCAN+rVV10", "before_relaxation": {"source": "a guess, made by putting other elements into another crystal's structure, and relaxing or resizing it with learned potentials", "space_group": "P-1", "cell": {"a": 5.683, "b": 8.015, "c": 10.112, "alpha": 86.34, "beta": 81.7, "gamma": 79.18}, "sites": [["Nb", "2i", 0.0549, 0.2479, 0.2014], ["Br", "2i", 0.3126, 0.1913, 0.7801], ["Br", "2i", 0.3133, 0.2193, 0.5489], ["Br", "2i", 0.4212, 0.6357, 0.1798], ["F", "2i", 0.007, 0.0277, 0.2657], ["F", "2i", 0.1347, 0.4676, 0.1381], ["F", "2i", 0.1529, 0.6442, 0.655], ["F", "2i", 0.1972, 0.7294, 0.9024], ["F", "2i", 0.2811, 0.1511, 0.0558], ["F", "2i", 0.3191, 0.2239, 0.3104]]}}, "values": {"formation_energy_eV_per_atom": -2.149, "energy_above_hull_meV_per_atom": 9, "cohesive_energy_eV_per_atom": 3.8, "band_gap_eV": 1.93, "gap_is_direct": false, "least_direct_gap_eV": 1.98, "density_g_per_cm3": 3.68, "volume_Å3_per_atom": 20.14, "magnetic_order": "none", "dimensions_of_bonding": 0, "is_polar": false, "nearest_neighbours_Å": {"Nb–F": 1.87, "Br–Br": 2.31}, "neighbours": {"Nb": "6 F at 1.87 to 1.95 Å [NbF₆ octahedron, angles 87 to 94°]", "Br1": "2 Br at 2.31 Å (105° apart)", "Br2 and Br3": "1 Br at 2.31 Å and 1 F at 2.40 to 2.42 Å (Br–Br–F 170 to 178°)", "F1, F3, F4 and F5": "1 Nb at 1.87 to 1.91 Å", "F2 and F6": "1 Nb at 1.94 to 1.95 Å and 1 Br at 2.40 to 2.42 Å (Nb–F–Br 127 to 129°)"}, "lowest_mixture_of_other_formulas": [{"formula": "NbBr4F6", "space_group": "P2_1/c", "share_of_atoms": 0.8, "formation_energy_eV_per_atom": -1.967, "structure_is_by_analogy": true}, {"formula": "NbF5", "space_group": "C2/m", "share_of_atoms": 0.164, "formation_energy_eV_per_atom": -3.36, "structure_is_from": "the Materials Project"}, {"formula": "BrF3", "space_group": "Cmc2_1", "share_of_atoms": 0.036, "formation_energy_eV_per_atom": -0.96, "structure_is_from": "the Materials Project"}], "energy_above_that_mixture_meV_per_atom": 9}, "notes_on_the_results": {"notes": ["DFT reaches this structure both by itself and after a learned potential has taken the relaxation's first steps. No distortion of lower symmetry was looked for, except any that an order of spins or orbitals brings, so the crystal may be unstable against one.", "The strongest bonds, judged by their lengths, form separate NbF₆ and Br₃ groups, and the shortest contact between those is Br–F at 2.40 Å.", "No moments survive from a start with parallel spins.", "The band gap is indirect, from the zone-boundary point k = (0.5, 0.5, 0.5) to the zone-boundary point k = (0.5, 0, 0.5). The least direct gap lies at a point near k = (0.46, 0.2, 0.51). Here k is in the reciprocal axes of the conventional cell.", "In our tests on crystals of molecules, so narrow a gap in r²SCAN+rVV10 was typically 25 to 40% narrower than HSE06's."]}, "run_times": {"relaxation_and_ground_state": ["The learned potential PET-MAD, first guess at the structure, which DFT may not use (20 atoms): 17 s on 4 vCPUs (AMD EPYC).", "r²SCAN+rVV10 single point, 2 runs (20 atoms, 24 k-points, spin-polarised): 12 to 13 s each on 16 vCPUs (Intel Xeon).", "r²SCAN+rVV10 relaxation, 4 runs (20 atoms): from 13 s (16 k-points, 8 steps) to 34 s (24 k-points, 12 steps) on 16 vCPUs (Intel Xeon), summing to 85 s.", "r²SCAN+rVV10 single point with band energies, 3 runs (20 atoms, 24 k-points): from 8 s (bands at 15 k-points) to 16 s (bands at 109 k-points) on 16 vCPUs (Intel Xeon), summing to 33 s.", "Together these used 39 vCPU-minutes."]}}